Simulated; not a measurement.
{"formula": "ThPd2Si2", "space_group": "I4/mmm", "property": "shifts of the vibrations at Γ with pressure", "method": {"name": "harmonic modes at Γ, from force constants by perturbation theory in r²SCAN, in cells with 2% less and more volume, with the shape and atoms relaxed", "program": "The DFT code, with our own scripts for the modes and their slopes", "known_error": "In our only test on a metal, Sb, the slope was nearly twice the measured one, while in 14 insulators without moments, half of 62 measured slopes, all under 10 cm⁻¹ per GPa, were met within 0.4."}, "notes": ["A Grüneisen parameter is −d ln ν/d ln V, and a slope is that times the frequency over the bulk modulus, both at zero pressure and 0 K.", "In our tests, two codes' Grüneisen parameters differed by up to 0.15 for lines above 170 cm⁻¹, and mostly by up to 0.4 for those from 90 to 150, and none under 90 was compared. For a line near 90 cm⁻¹ that pressure softens fast, they were −5.9 and −4.4.", "In our tests on 20 non-magnetic metals in r²SCAN, 1.5 times the k-points along each axis changed the highest line's Grüneisen parameter by 3% or less in 18, and by 10 and 14% in the other two.", "The k-points can move a metal's low modes far: in our tests a denser mesh raised one by half in one metal, and made a large imaginary one real in another.", "The vibrations are calculated without spin–orbit coupling, which can shift them with such heavy atoms."], "caution": "Some of these results are doubtful; see the notes after them.", "values": {"highest_mode_slope_cm-1_per_GPa": 6.3, "highest_mode_gruneisen_parameter": 2.32, "least_gruneisen_parameter_of_modes_from_50_cm-1": 1.75, "modes": [{"frequency_cm-1": 86, "symmetry": "B1g", "allowed_in": "Raman", "gruneisen_parameter": 3.8, "slope_cm-1_per_GPa": 2.1, "kinetic_energy_and_motion": "Pd 100%"}, {"frequency_cm-1": 105, "symmetry": "Eu", "allowed_in": "infrared", "gruneisen_parameter": 2.5, "slope_cm-1_per_GPa": 1.7, "kinetic_energy_and_motion": "Th 51%, Pd 47%"}, {"frequency_cm-1": 114, "symmetry": "Eg", "allowed_in": "Raman", "gruneisen_parameter": 2.7, "slope_cm-1_per_GPa": 2.0, "kinetic_energy_and_motion": "Pd 91%"}, {"frequency_cm-1": 126, "symmetry": "A2u", "allowed_in": "infrared", "gruneisen_parameter": 2.6, "slope_cm-1_per_GPa": 2.1, "kinetic_energy_and_motion": "Th 53%, Pd 42%"}, {"frequency_cm-1": 244, "symmetry": "A2u", "allowed_in": "infrared", "gruneisen_parameter": 1.9, "slope_cm-1_per_GPa": 3.0, "kinetic_energy_and_motion": "Si 84%, Pd 16%; stretches Pd–Si"}, {"frequency_cm-1": 271, "symmetry": "Eu", "allowed_in": "infrared", "gruneisen_parameter": 2.21, "slope_cm-1_per_GPa": 3.9, "kinetic_energy_and_motion": "Si 87%; stretches Pd–Si"}, {"frequency_cm-1": 298, "symmetry": "Eg", "allowed_in": "Raman", "gruneisen_parameter": 1.75, "slope_cm-1_per_GPa": 3.4, "kinetic_energy_and_motion": "Si 91%; stretches Pd–Si"}, {"frequency_cm-1": 417, "symmetry": "A1g", "allowed_in": "Raman", "gruneisen_parameter": 2.32, "slope_cm-1_per_GPa": 6.3, "kinetic_energy_and_motion": "Si 100%; stretches Si–Si and Pd–Si"}], "bulk_modulus_GPa": 155, "percent_change_of_axes_for_1_percent_of_volume": {"a": 0.37, "c": 0.27}}, "structure": {"cell": {"a": 4.224, "c": 10.006}, "sites": [["Th", "2a", 0, 0, 0], ["Pd", "4d", 0, 0.5, 0.25], ["Si", "4e", 0, 0, 0.3815]], "relaxed_in": "r²SCAN", "starting_structure": "a calculated one from the Materials Project"}, "ground_state": {"method": "r²SCAN", "program": "dft", "energy_above_hull_meV_per_atom": 0, "magnetic_order": "none"}, "notes_on_the_results": {"notes": ["If it's really a metal, free electrons largely hide the infrared lines.", "A separate calculation of its harmonic spectrum, by frozen waves, found no imaginary mode at its own wavevectors.", "The remaining notes are on the crystal's structure and ground state.", "Learned potentials relaxed some other structures of this formula and put them higher, and DFT didn't calculate them, so one may still be lower."]}, "run_times": {"this_property": ["r²SCAN relaxation in a fixed cell, 7 runs (5 atoms, 972 k-points): from 17 s to 22 s (both of those: 2 steps) on 4 vCPUs (Intel Xeon), summing to 2.3 min.", "r²SCAN DFPT Γ-point phonons with their ground state, 3 runs (5 atoms, 972 k-points): 92 s to 2.1 min each on 16 vCPUs (Intel Xeon), summing to 5.4 min.", "Together these used 95 vCPU-minutes."]}}